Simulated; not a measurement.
{"step": "CH2OH* → CH2* + OH*", "face": "β-Mo₂N(001)", "about": "Part of a network of reactions for the thermal atomic layer deposition of Mo2N on itself. The slab was cut from the crystal at rev-vdW-DF2's lattice (a = 4.244, c = 7.987 Å), and is 10.3 Å thick, with its lowest 67% of atoms held and Mo and N outermost. In rev-vdW-DF2 it had the lowest surface energy of 12 endings with the film's own formula, of 8 low-index faces that aren't polar, each in its smallest cell. In rev-vdW-DF2's tests of this slab with Cl, CO and an adatom, a finer k-mesh than the energies' moved an energy of adsorption by up to 0.03 eV (1.3%), a wider cell (where the site was the same) by 0.01 eV (0.4%), and more held layers by 0.01 eV (0.6%), where the percentages are of those energies' mean size. In rev-vdW-DF2 3.5% of the bulk crystal's phonon modes are imaginary, down to 125i cm⁻¹, so it may distort, though this slab didn't. By that functional's static energies this ending would take up more N wherever the film is stable, so a lone fragment here binds to a face that would probably be partly covered. Vibrations are taken on a rigid slab, so by the reduced mass the stretch of a bond to one of its N, other than H's, can be a quarter or more too low. The film is taken to be this form of the crystal, though it may grow in another, or be amorphous.", "method": "Plane-wave PAW DFT in our DFT code. rev-vdW-DF2 made the structures and vibrations, from starts that learned potentials proposed, and r²SCAN+rVV10, optB88-vdW and RPBE are single points on those structures. optB88-vdW is close kin to rev-vdW-DF2, so their agreement shows little, and RPBE has no dispersion, so it binds large fragments too weakly. A star marks what is adsorbed. Each fragment is alone in its cell on a clean face, where a film that grows is crowded and rough. Energies are electronic, with no zero-point energy unless they say so. The slab is Mo72N36, with its lowest 72 atoms held, in a cell of 1.08 nm² by 25 Å, with a dipole correction. Its k-mesh is 2×2 shifted for structures and 3×3 shifted for energies, which are extrapolated from a Gaussian smearing of 0.2 eV. Each energy had a search for lower electronic states. rev-vdW-DF2's also tested for a magnet, and the other methods have spin only where it found one. Wavenumbers are with the slab held still, so by the reduced mass the stretch of a bond to one of its atoms is too low, by up to about half where that atom is much the lighter. Reactants and products are each at their lowest found, and apart, from runs that aren't among those timed here. Atoms count as bonded within 1.22 times the sum of their covalent radii plus 0.1 Å, and hollows of different stacking aren't told apart.", "search": "The learned potential PET-MAD began 18 scans and 40 guesses with the bonds half made, and refined the lowest, which it also tried at 24 other places. Another learned potential climbed from 32 copies of the lowest tops. DFT tried 3 of the lowest paths, and a lower one may exist. Moves between sites and conformers are taken to be faster than the step. One calculator jumped between all these structures, which is the likely cause of any warning on its trajectory's energy.", "known_errors": ["Against 15 barriers of small molecules on Ru, Rh, Ir and NiAl, derived from measurements (three are those of functionals that match molecular beams, one of them RPBE), the mean absolute error was 0.41 eV (46% of the mean size) in rev-vdW-DF2, 0.50 (55%) in r²SCAN+rVV10, 0.35 (39%) in optB88-vdW and 0.16 (18%) in RPBE. On average rev-vdW-DF2 put the 7 from the gas 0.56 eV (77%) too low, the 5 splittings on the surface 0.29 eV (31%) too low and the 3 recombinations 0.28 eV (22%) too high. In rev-vdW-DF2, 29 differences between them of over 0.2 eV (0.87 on average) were 58% off, and 86% had the right sign. So rev-vdW-DF2 missed our pass mark (0.2 eV and 25%, with differences under 50% off and 85% right in sign). RPBE met it. Trends between faces are barely tested. No measured case had a halogen, a precursor or a large ligand, or was on Mo or a silicide.", "A random 162 steps were searched again on PET-MAD alone, about three times as hard and from another seed. In rev-vdW-DF2 its top was over 0.1 eV lower (about 14% of a typical barrier) in 24, and that much higher in 11. Only 10 of the lower ones were converged saddles that lead to the products, and those were at most 0.5 eV lower.", "As a test of the program alone, VASP made r²SCAN+rVV10 single points on the same structures for 1099 steps of smaller fragments without spin. Its barriers differed from our DFT code's by a mean 0.004 eV (0.6% of their mean size), and by at most 0.03."], "outcome": "The top is a saddle that was converged on DFT's forces, with a negative curvature along its mode. DFT relaxations from its two sides gave the structures before and after it. Those could stop at 0.05 eV/Å, so either may be a shelf and no true minimum.", "top_above_the_reactants_eV": {"rev-vdW-DF2": 0.47, "r²SCAN+rVV10": 0.52, "optB88-vdW": 0.43, "RPBE": 0.57, "range": "0.14 eV, 28% of their mean size (0.09 eV without RPBE)"}, "reaction_energy_eV": {"rev-vdW-DF2": -1.06, "r²SCAN+rVV10": -1.07, "optB88-vdW": -0.98, "RPBE": -0.85, "range": "0.22 eV, 22% of their mean size (0.09 eV without RPBE)", "signs": "agree"}, "rates": {"about": "By transition-state theory, at kT/h over the highest in free energy of the top and the two sides, with no tunnelling, diffusion or count of equivalent paths. Where two fragments meet, a constant is per site, and is to be multiplied by both coverages. The adsorbate's atoms vibrate harmonically on a rigid slab, with imaginary modes and those under 50 cm⁻¹ raised to that, which understates the entropy of what is loosely bound.", "°C": [200, 300, 400], "forward": {"rev-vdW-DF2_zero_point_change_to_the_top_eV": -0.08, "rev-vdW-DF2_prefactor_over_the_top_at_300_°C_per_s": "6.2e+12", "log10_rate_constant_per_s": {"rev-vdW-DF2": [8.6, 9.3, 9.9], "r²SCAN+rVV10": [8.0, 8.9, 9.5], "optB88-vdW": [9.0, 9.7, 10.2], "RPBE": [7.5, 8.5, 9.2], "range": [1.5, 1.2, 1.0], "range_without_RPBE": [1.0, 0.8, 0.7]}}, "backward": {"rev-vdW-DF2_zero_point_change_to_the_top_eV": 0.08, "rev-vdW-DF2_prefactor_over_the_top_at_300_°C_per_s": "7.9e+12", "log10_rate_constant_per_s": {"rev-vdW-DF2": [-4.3, -1.3, 0.8], "r²SCAN+rVV10": [-5.0, -1.9, 0.3], "optB88-vdW": [-3.0, -0.3, 1.7], "RPBE": [-3.1, -0.3, 1.6], "range": [2.0, 1.6, 1.4], "range_without_RPBE": [2.0, 1.6, 1.4]}}}, "in_rev-vdW-DF2": {"apart": {"CH2OH*": "C to 1 Mo; O to 1 Mo", "CH2*": "C to 4 Mo; H to 1 Mo", "OH*": "O to 2 Mo"}, "along_the_path": {"before": {"eV_against_the_top_on_the_structures_mesh": -0.44, "parting_C1–O4_Å": 1.5, "bonded": "C to 1 Mo; O to 1 Mo"}, "top": {"eV_against_the_top_on_the_structures_mesh": 0.0, "parting_C1–O4_Å": 1.9, "bonded": "C to 1 Mo; O to 2 Mo"}, "after": {"eV_against_the_top_on_the_structures_mesh": -1.57, "parting_C1–O4_Å": 4.94, "bonded": "C to 4 Mo; H to 1 Mo; O to 2 Mo"}}, "at_the_top": {"bonds_to_the_slab_Å": {"C1–Mo(s)": [2.11], "O4–Mo(s)": [2.29, 2.36]}, "own_bonds_Å": {"C1–H2": 1.1, "C1–H3": 1.1, "O4–H5": 0.98}, "bader_charge_e": -0.7, "bader_charges_e": {"C1": -0.22, "H2": 0.02, "H3": 0.02, "O4": -1.05, "H5": 0.53}, "work_function_eV": {"clean": 4.15, "with_it": 3.87}, "d_band_centre_of_the_bonded_atoms_when_clean_eV": -0.32, "largest_move_of_a_slab_atom_Å": 0.13, "wavenumbers_cm-1": "409i 133 207 222 327 493 602 611 815 870 1030 1331 2946 3027 3524", "structure_Å": "C1 0.00 0.00 1.77; H2 -0.43 -0.76 2.44; H3 0.45 0.82 2.35; O4 -1.69 0.80 1.46; H5 -2.28 0.73 2.24; Mo(s) 0.63 -0.52 -0.17; Mo(s) -2.27 -0.50 -0.33; Mo(s) -2.25 2.34 -0.24"}}, "doubts": ["Some of these results are doubtful; see the notes after them."], "notes_on_the_results": {"doubts": ["CH2OH* had the program's warning on its electronic state: density in vacuum."]}, "run_times": ["a search for a fragment's poses with the learned potential PET-MAD (113 atoms): 406 s on 16 vCPUs (AMD EPYC).", "a search for a step's saddles with the learned potential PET-MAD (113 atoms): 3,163 s on 16 vCPUs (Intel Xeon).", "rev-vdW-DF2 search for a saddle and its ends in our DFT code, with the learned potential PET-MAD choosing the steps (113 atoms): 1,543 s on 16 vCPUs (AMD EPYC).", "rev-vdW-DF2 relaxation of a slab in our DFT code (108 atoms): 56 s on 16 vCPUs (AMD EPYC).", "rev-vdW-DF2 single point on a slab in our DFT code, with a search for lower electronic states, 3 runs (108 to 113 atoms): 35 to 1,179 s each on 16 vCPUs (AMD EPYC, Intel Xeon).", "r²SCAN+rVV10 single point on a slab in our DFT code, with a search for lower electronic states, 2 runs (108 to 113 atoms): 188 to 332 s each on 16 vCPUs (AMD EPYC, Intel Xeon).", "optB88-vdW single point on a slab in our DFT code, with a search for lower electronic states, 2 runs (108 to 113 atoms): 138 to 247 s each on 16 vCPUs (Intel Xeon).", "RPBE single point on a slab in our DFT code, with a search for lower electronic states, 2 runs (108 to 113 atoms): 60 to 180 s each on 16 vCPUs (AMD EPYC, Intel Xeon).", "searches for saddles and their ends with a learned potential, and not DFT (113 atoms): 38 s on one shared H100.", "rev-vdW-DF2 force constants of an adsorbate by finite differences in our DFT code (113 atoms): 847 s on 16 vCPUs (Intel Xeon)."]}